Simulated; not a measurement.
{"formula": "CuNiF5", "space_group": "P-1", "property": "surface energy and work function", "of": {"face": "(1 0 0)", "termination": "half a plane of F, with F at 0.97 Å and F at 1.38 Å beneath it as cut"}, "method": {"name": "r²SCAN on a slab", "program": "dft"}, "notes": ["The cut leaves half of one plane on each side, and a face that ends in a whole plane can have very different values.", "The cut breaks 4.1 Ni–F (1.85 Å) bonds per nm², besides 8.3 Cu–F (2.67 Å) contacts, for the two new faces together.", "The slab is bare and stoichiometric. A learned potential (PET-OMat) chose its cut and starting positions, from which r²SCAN relaxed it.", "The remaining notes are on the crystal's structure and ground state.", "Without a U, r²SCAN can turn an insulating oxide or halide with moments into a metal.", "r²SCAN can give a metal moments that are too large, or that the real one lacks, and can choose the wrong order."], "caution": "Some of these results are doubtful; see the notes after them.", "structure": {"cell": {"a": 3.703, "b": 4.755, "c": 5.089, "alpha": 92.25, "beta": 103.58, "gamma": 108.43}, "sites": [["Cu", "1a", 0, 0, 0], ["Ni", "1g", 0, 0.5, 0.5], ["F", "1h", 0.5, 0.5, 0.5], ["F", "2i", 0.0926, 0.8406, 0.319], ["F", "2i", 0.2152, 0.7522, 0.8454]], "relaxed_in": "r²SCAN", "starting_structure": "a calculated one, made by putting other elements into a structure from the Materials Project or the Crystallography Open Database and relaxing it with the learned potential PET-OMat", "slab": {"atoms": 56, "thickness_A": 13.6, "surface_cell": {"a": 5.09, "b": 9.51, "gamma": 87.7}}}, "values": {"surface_energy_J_per_m2": null, "work_function_eV": null}, "ground_state": {"method": "r²SCAN", "program": "dft", "energy_above_hull_meV_per_atom": 51, "magnetic_order": "ferromagnetic"}, "notes_on_the_results": {"notes": ["More than 3.5 Å below the face, neighbouring atoms move 0.5 Å against each other as the slab relaxes, so it may no longer be a piece of this crystal. So its figures are unreliable, and none is given as a value.", "In r²SCAN+U (U = 2.4 eV on Ni) the crystal has a gap of 0.11 eV. Here it's relaxed and cut without the U, which our slabs keep only for closed shells, or for magnets with a clear gap. The slab's d or f electrons may still have settled in other orbitals than the crystal's, which isn't checked directly."], "on_the_method": {"known_error": "None applies, since it gives no value."}}, "run_times": {"this_property": ["The learned potential PET-OMat, first guess at the structure, which DFT may not use (7 atoms): 9 s on 4 vCPUs (AMD EPYC).", "The learned potential PET-OMat, screening and relaxations of candidate slabs, 4 runs (at most 96 atoms): from 33 s (1 face) to 7.0 min (15 faces) on 16 vCPUs (AMD EPYC), summing to 11 min.", "r²SCAN relaxation in a fixed cell, 4 runs (spin-polarised, cell with vacuum): from 71 s (21 atoms, 60 k-points, 7 steps) to 4.2 min (56 atoms, 32 k-points, 8 steps) on 16 vCPUs (AMD EPYC), summing to 9.7 min.", "r²SCAN single point, 8 runs (spin-polarised): from 44 s (7 atoms, 2,640 k-points) to 3.9 min (56 atoms, 66 k-points, cell with vacuum) on 16 vCPUs (AMD EPYC), summing to 16 min.", "Together these used 9.9 vCPU-hours.", "These runs were for 4 cuts of its faces together."]}}